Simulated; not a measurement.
{"formula": "CaAl2Si2O8", "space_group": "P2_1", "property": "Bader charges", "method": {"name": "r²SCAN, with Bader's analysis of the density", "program": "our DFT code", "known_error": "In our tests on over 100 crystals, our DFT code's and VASP's mean charges of an element differed by 0.01 e in the median, and by about 0.3 e at most, in perchlorates, where our DFT code's match a calculation with all the electrons."}, "notes": ["A Bader charge is not an oxidation state: in a salt it's usually smaller, and in an alloy it also counts how the atoms share the space.", "Our own script averages the atoms' charges, and gives any maximum of the density on a bond between two like atoms of a non-metal or metalloid to those atoms.", "The remaining notes are on the crystal's structure and ground state.", "The gap in r²SCAN is typically 20 to 30% too narrow, by our tests."], "structure": {"cell": {"a": 4.85, "b": 8.586, "c": 8.233, "beta": 90.25}, "sites": [["Ca", "2a", 0.1368, 0, 0.2501], ["Al", "2a", 0.1006, 0.6681, 0.4356], ["Al", "2a", 0.3988, 0.3711, 0.0708], ["Si", "2a", 0.0949, 0.6824, 0.0486], ["Si", "2a", 0.3894, 0.3587, 0.4494], ["O", "2a", 0.0023, 0.1725, 0.7655], ["O", "2a", 0.1728, 0.2106, 0.0681], ["O", "2a", 0.1895, 0.2054, 0.442], ["O", "2a", 0.2186, 0.5003, 0.5379], ["O", "2a", 0.2318, 0.5263, 0.9701], ["O", "2a", 0.3046, 0.8309, 0.0418], ["O", "2a", 0.339, 0.8228, 0.4405], ["O", "2a", 0.4758, 0.411, 0.2704]], "relaxed_in": "r²SCAN", "starting_structure": "a calculated one from the Open Quantum Materials Database"}, "values": {"mean_charges_e": {"Ca": 1.67, "Al": 2.58, "Si": 3.33, "O": -1.69}, "mean_basin_volumes_Å3": {"Ca": 12.8, "Al": 3.5, "Si": 2.8, "O": 18.2}}, "ground_state": {"method": "r²SCAN", "program": "our DFT code", "energy_above_hull_meV_per_atom": 4, "magnetic_order": "none"}, "run_times": {"this_property": ["Our DFT code, r²SCAN single point with Bader charges (26 atoms, 128 k-points): 19 s on 16 vCPUs (AMD EPYC)."]}}